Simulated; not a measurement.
{"title": "Next cycle's ligand exchange, on α-cristobalite SiO₂(101) with 4.9 single silanols per nm²: first MgCp₂ binds at O–H and loses Cp as CpH; then H₂O replaces the grafted group's Cp with OH, releasing CpH; and in this step SiH₃(NiPr₂) binds at the grafted group's O–H and loses NiPr₂ as HNiPr₂", "sort": "next cycle's ligand exchange", "process": "Steps of this sort occur in a precursor's half-cycle of atomic layer deposition. These molecules and this surface are one of many combinations that were calculated for comparison, and need not be a working process.", "equation": "Mg–O–H* + SiH₃(NiPr₂) → Mg–O–SiH₃* + HNiPr₂", "notation": "A star marks what is bound to the surface. The atoms before a grafted atom count the surface's hydrogens that its ligands have taken, and it may be bonded to more. Cp is cyclopentadienyl and NiPr₂ is diisopropylamido.", "surface": "α-cristobalite SiO₂(101) with 4.9 single silanols per nm², carrying the product of O–H* + MgCp₂ → O–Mg(C₅H₅)* + CpH, and then of O–Mg(C₅H₅)* + H₂O → O–Mg(OH)* + CpH. As first prepared, its Mg atom was bonded to two O and one OH of the face's own", "molecules": ["MgCp₂, bis(cyclopentadienyl)magnesium", "H₂O, water", "SiH₃(NiPr₂), (diisopropylamino)silane (DIPAS)", "HNiPr₂, diisopropylamine"], "series": [{"series": "on α-cristobalite SiO₂(101) with 4.9 single silanols per nm², at a grafted M–OH: SiH₃(NiPr₂) binds at O–H and loses NiPr₂ as HNiPr₂", "what_changes": "the hydroxide or amide that is grafted beneath", "here": "Mg(OH)"}], "method": {"slab": "The slab was cut from the bulk crystal, with two sheets of tetrahedra. Its lowest layers are held at the bulk's places, and their cut bonds are capped with H. Its top was annealed with the learned potential PET-MAD-S 1.6, and r²SCAN+rVV10 then chose among several forms. The cell has r²SCAN+rVV10's own lattice constants. For this record DFT relaxed all but the 40 held atoms of the slab's 114 (MgSi₃₂H₁₆O₆₅), in a periodic cell of 12.86 by 12.86 Å at 99° (1.63 nm²) that is 27.5 Å high. Any DFT that went into making the slab beforehand, as for its lattice constants, was done in our DFT code, another plane-wave PAW code.", "dft": "Plane-wave PAW DFT in VASP 6.6.1, with a cutoff of 500 eV, the Γ point alone, Gaussian smearing of 0.01 eV and a dipole correction. Each gas is one molecule in a box, at the same cutoff. The PAW datasets are VASP's C_GW_new, H_GW, Mg, N_GW_new, O_GW_new and Si, whose projectors are applied in real space on slabs. Structures were converged on r²SCAN+rVV10's own forces, to 0.03 eV/Å unless a doubt says otherwise, by our optimiser, in which a learned potential only chooses the next point. Each energy is then a single point from a fresh start, with its total moment held at a whole number. Where a closed shell on a slab had orbitals that polarise easily, or a narrow gap, a start with opposed moments was tried too, and a triplet if that won, if the gap was narrow or, in r²SCAN+rVV10, if one atom had filled and empty levels close together. A molecule with a small gap was tried at other total moments. Other methods began from r²SCAN+rVV10's moments, and on a slab kept an open shell's total. The lowest state is given, and that search can miss a lower one. The values in HSE06-D3(BJ), rev-vdW-DF2 and RPBE are such single points on r²SCAN+rVV10's structures, and not those methods' own minima or saddles. RPBE has no dispersion term, so can put a state that dispersion binds, as it does a large adsorbed molecule, far too high. Short launches in RPBE start each run, seed its spins, and print the charges of r²SCAN+rVV10's orbitals, which they then hold still. Their energies and forces, of which VASP can warn, aren't used.", "search": "Paths were searched with the potential PET-MAD (PET-MAD-S 1.6, learned from r²SCAN without spin), with D3(BJ) added. From 3 choices of reacting atoms it relaxed 221 poses with the bonds half made, tried to climb from 35 of them to saddles, and drove the bonds from 20 other starts, and found 19 paths, repeats included. The choices were of these sorts: at an OH bonded to one Mg, with that group's own hydrogen; at an OH bonded to one Mg, whose proton is passed on by an OH bonded to one Si; at an OH bonded to one Mg, whose proton is passed on by an OH bonded to one Mg and one Si. A second learned potential made 176 further searches for saddles and relaxed 200 poses of the adsorbed gas. The path that is given began as the second potential's proposal. 7 of the lowest paths were then tried in DFT. The record gives one that runs downhill from the gas if there is one, and otherwise the lowest, preferring those without side reactions. Each saddle has a negative curvature in DFT, and was followed down on both sides. A lower path, or another reaction altogether, may exist. Any barrier between the gas and the path's start wasn't searched for in DFT.", "zero_point_terms": "They are harmonic, from the vibrations of 13 atoms at and around the reacting bonds, with all the others held. Each is for r²SCAN+rVV10's own states, and needn't suit a method whose value is between others. None is given for a value whose free molecule isn't wholly among those atoms. DFT's are from central differences of 0.03 Å, which soften the turning of an X–H, so that a free H₂'s or HF's reads up to about 200i cm⁻¹. "}, "known_errors": ["This sort of step missed our check against measurements. Against 4 measured apparent activation energies, of silanes with silica's OH and of water with Al–CH₃, with zero-point terms added, r²SCAN+rVV10 was off by 0.27 eV on average (31% of their mean size), and too low in 2. On the same structures the error was 0.26 eV (30%) in HSE06-D3(BJ), 0.28 eV (33%) in rev-vdW-DF2, 0.48 eV (56%) in RPBE. Of 5 differences over 0.3 eV between those cases, r²SCAN+rVV10 had the right sign in 3, and was off by 0.45 eV (55%) on average. One reference was measured in supercritical CO₂, and one is our slope through two measured rates. No barrier of a metal precursor, or on a nitride, was checked. As a rough test of energies, one molecule's ligand exchanges in r²SCAN+rVV10 released this share of a whole cycle's measured heat, which includes the film's condensation: 72% for Al₂O₃. These checks, and any counts of repeated searches, are from calculations in our DFT code, another code. On our DFT code's structures for 81 cases, VASP's barriers and energies differed from that code's by a mean 0.016 eV in r²SCAN+rVV10 (1.4% of their mean size), by 0.009 eV or less in HSE06-D3(BJ) and RPBE (under 1%), and by 0.031 eV in rev-vdW-DF2 (3%). In the 38 quickest of 64 cases that were repeated whole, r²SCAN+rVV10's values differed by a median 0.013 eV (1%). But three of those searches ended with another path or site, and had values up to fourfold, or 1.5 eV, apart.", "In 97 random steps of this kind, searched with one potential, a second search with twice the tries found a path more than 0.1 eV lower, or one with no barrier, in 16, where barriers averaged 0.9 eV. Three slower ones hadn't ended, and neither search can find a mechanism that wasn't among its routes.", "In our DFT code, a finer k-mesh moved barriers and reaction energies by under 0.01 eV on average (under 1%), and by 0.17 eV at most.", "Energies are electronic ones, extrapolated to no smearing, with no zero-point, thermal or entropy terms and no spin–orbit coupling. They hold for this slab and coverage, and the slab's size wasn't varied for this case."], "doubts": ["Some of these results are doubtful; see the notes after them."], "reacting_bonds": {"site_and_mechanism": "at an OH bonded to one Mg, with that group's own hydrogen", "bonds_to_form": ["H114–N122", "Si115–O113"], "bonds_to_break": ["O113–H114"], "bonds_free_to_break_or_stay": ["Si115–N122"]}, "outcome": "Two saddles were found on the path.", "values": [{"quantity": "barrier", "definition": "The energy of saddle 2 less that of the path's start. It's the path's largest rise from a minimum to a later saddle.", "eV": {"rev-vdW-DF2": 0.52, "RPBE": 0.51}, "zero_point_term_to_add_eV": {"r²SCAN+rVV10": 0.04}}, {"quantity": "saddle's energy from the gas"}, {"quantity": "reverse barrier, out of an earlier well", "definition": "The energy of saddle 1 less that of intermediate 2. It's the largest such rise on the way back from the path's end. Intermediate 2 comes before the step's own change is complete, and from the path's end back to it the largest rise is only 0.17 eV in r²SCAN+rVV10.", "eV": {"r²SCAN+rVV10": 0.23, "HSE06-D3(BJ)": 0.24, "rev-vdW-DF2": 0.19, "RPBE": 0.23}, "agreement": "The slab's 3 methods with dispersion span 0.05 eV, or 22% of r²SCAN+rVV10's value.", "zero_point_term_to_add_eV": {"r²SCAN+rVV10": -0.03}}, {"quantity": "adsorption energy"}, {"quantity": "reaction energy"}, {"quantity": "reaction energy before anything leaves"}, {"quantity": "desorption energy of what leaves", "definition": "The energy of the products apart less that of the path's end. It includes the surface's relaxation afterwards, and no barrier to it was searched for.", "eV": {"r²SCAN+rVV10": 0.11, "HSE06-D3(BJ)": 0.12, "rev-vdW-DF2": 0.08, "RPBE": -0.95}, "agreement": "The slab's 3 methods with dispersion agree on the sign, and span 0.04 eV, or 36% of r²SCAN+rVV10's value. RPBE, without dispersion, has the opposite sign to r²SCAN+rVV10."}], "notes": ["Where two minima follow each other on the path, the saddle between them wasn't located. They can differ in conformation or in bonding.", "A separate search over sites and conformers found no product of this equation alone that lies more than 0.05 eV below this path's.", "HSE06-D3(BJ)'s exact exchange is on VASP's coarser grid (PRECFOCK = Fast). "], "states": {"about": "All of these are r²SCAN+rVV10's, unless a key names another method. An atom's number is its place in the cell, and a bonded neighbour is any atom within about 1.3 times the sum of the covalent radii, which at a saddle can be a mere contact. Energies count from the surface before the step, with any arriving gas far away. An imaginary wavenumber is from DFT's curvature along a direction that the optimiser's model gave, so its size is roughly a lower limit. Stiff vibrations are the harmonic ones above 1300 cm⁻¹, of the atoms around the reacting bonds alone. A slab's gap and edges are those of the whole thin slab at its k-points, surface states and underside included, so they aren't the material's own. Where a molecule has no bound empty level, its LUMO is a state of its box. The dipole is the whole cell's, and is positive where its positive end is on top. Bader's charges are from VASP's smooth valence density, in basins that critic2 found, and in tests lay up to 0.23 e from those of our DFT code (about 6% of Si's, and 10% of H's). ", "in_order": [{"state": "the surface before the step", "is": "a minimum", "lengths_Å": {"O113–H114": 0.98}, "stiff_vibrations_per_cm": [3525, 3659], "bonded_neighbours_Å": {"O113": "H109 0.96, H114 0.98, Mg112 2.03", "H114": "O113 0.98"}, "bader_charges_e": {"O113": -1.33, "H114": 0.67}, "gap_eV": {"r²SCAN+rVV10": 5.55, "HSE06-D3(BJ)": 6.38}, "band_edges_from_the_vacuum_eV": {"r²SCAN+rVV10": {"highest_filled": -6.63, "lowest_empty": -1.09}, "HSE06-D3(BJ)": {"highest_filled": -7.51, "lowest_empty": -1.13}}}, {"state": "the arriving gas", "is": "a molecule of SiC₆H₁₇N", "lengths_Å": {"Si115–N122": 1.72}, "stiff_vibrations_per_cm": [1367, 1401, 2144, 2209, 2221, 2992, 3025], "bonded_neighbours_Å": {"Si115": "H117 1.48, H118 1.48, H116 1.49, N122 1.72", "N122": "C120 1.47, C123 1.47, Si115 1.72"}, "bader_charges_e": {"Si115": 2.74, "N122": -1.56}, "homo_lumo_gap_eV": {"r²SCAN+rVV10": 4.94, "HSE06-D3(BJ)": 5.33}}, {"state": "the path's start", "is": "a minimum", "lengths_Å": {"H114–N122": 1.63, "Si115–O113": 3.37, "O113–H114": 1.03, "Si115–N122": 1.76}, "bonded_neighbours_Å": {"O113": "H109 0.98, H114 1.03, Mg112 1.96", "H114": "O113 1.03", "Si115": "H117 1.48, H118 1.48, H116 1.49, N122 1.76", "N122": "C123 1.49, C120 1.50, Si115 1.76"}, "bader_charges_e": {"O113": -1.4, "H114": 0.66, "Si115": 2.7, "N122": -1.51, "sum over the atoms from the gas": 0.1}, "gap_eV": {"r²SCAN+rVV10": 5.05, "HSE06-D3(BJ)": 5.88}, "dipole_e_Å": 0.39, "other_bonds_since_the_reactants": "O104–Mg112 parted"}, {"state": "saddle 1", "is": "a saddle", "energy_eV": -0.7, "lengths_Å": {"H114–N122": 1.13, "Si115–O113": 3.39, "O113–H114": 1.46, "Si115–N122": 1.81}, "angles_deg": {"O113–H114–N122": 168, "Si115–N122–H114": 101, "H114–O113–Si115": 33, "N122–Si115–O113": 49}, "imaginary_wavenumber_per_cm": 318, "bonded_neighbours_Å": {"O113": "H109 0.96, Mg112 1.93", "H114": "N122 1.13", "Si115": "H117 1.47, H118 1.48, H116 1.48, N122 1.81", "N122": "H114 1.13, C123 1.52, C120 1.53, Si115 1.81"}, "bader_charges_e": {"O113": -1.37, "H114": 0.57, "Si115": 2.68, "N122": -1.45}, "gap_eV": {"r²SCAN+rVV10": 5.5, "HSE06-D3(BJ)": 6.35}, "dipole_e_Å": 1.18, "other_bonds_since_the_reactants": "O104–Mg112 parted"}, {"state": "intermediate 1", "is": "a minimum", "energy_eV": -0.82, "lengths_Å": {"H114–N122": 1.09, "Si115–O113": 3.48, "O113–H114": 1.58, "Si115–N122": 1.81}, "other_bonds_since_the_reactants": "O104–Mg112 parted"}, {"state": "intermediate 2", "is": "a minimum", "energy_eV": -0.93, "lengths_Å": {"H114–N122": 1.69, "Si115–O113": 3.48, "O113–H114": 1.02, "Si115–N122": 1.76}, "bonded_neighbours_Å": {"O113": "H109 0.97, H114 1.02, Mg112 1.99", "H114": "O113 1.02", "Si115": "H117 1.48, H118 1.48, H116 1.49, N122 1.76", "N122": "C123 1.49, C120 1.50, Si115 1.76"}, "bader_charges_e": {"O113": -1.4, "H114": 0.68, "Si115": 2.7, "N122": -1.5}, "gap_eV": {"r²SCAN+rVV10": 4.99, "HSE06-D3(BJ)": 5.8}, "dipole_e_Å": 0.4}, {"state": "saddle 2", "is": "a saddle", "lengths_Å": {"H114–N122": 1.04, "Si115–O113": 2.47, "O113–H114": 1.83, "Si115–N122": 1.86}, "angles_deg": {"O113–H114–N122": 127, "Si115–N122–H114": 95, "H114–O113–Si115": 60, "N122–Si115–O113": 72}, "bonded_neighbours_Å": {"O113": "H109 0.96, Mg112 1.93", "H114": "N122 1.04", "Si115": "H117 1.47, H118 1.47, H116 1.49, N122 1.86", "N122": "H114 1.04, C123 1.52, C120 1.53, Si115 1.86"}, "bader_charges_e": {"O113": -1.37, "H114": 0.53, "Si115": 2.68, "N122": -1.39}, "gap_eV": {"r²SCAN+rVV10": 5.38, "HSE06-D3(BJ)": 6.33}, "dipole_e_Å": 0.71, "other_bonds_since_the_reactants": "O104–Mg112 parted"}, {"state": "the path's end", "is": "a minimum", "lengths_Å": {"H114–N122": 1.02, "Si115–O113": 1.88, "O113–H114": 2.26, "Si115–N122": 1.96}, "bonded_neighbours_Å": {"O113": "H109 0.96, Si115 1.88, Mg112 1.97", "H114": "N122 1.02", "Si115": "H117 1.48, H118 1.49, H116 1.52, O113 1.88, N122 1.96", "N122": "H114 1.02, C123 1.52, C120 1.53, Si115 1.96"}, "bader_charges_e": {"O113": -1.44, "H114": 0.46, "Si115": 2.78, "N122": -1.28}, "gap_eV": {"r²SCAN+rVV10": 4.94, "HSE06-D3(BJ)": 5.72}, "dipole_e_Å": 0.27}, {"state": "the surface after the step", "is": "a minimum", "lengths_Å": {"Si115–O113": 1.68}, "stiff_vibrations_per_cm": [2245, 2265, 2278, 3630], "bonded_neighbours_Å": {"O113": "H109 0.97, Si115 1.68, Mg112 2.01", "Si115": "H117 1.47, H116 1.47, H118 1.48, O113 1.68"}, "bader_charges_e": {"O113": -1.51, "Si115": 2.74}, "gap_eV": {"r²SCAN+rVV10": 5.53, "HSE06-D3(BJ)": 6.5}, "band_edges_from_the_vacuum_eV": {"r²SCAN+rVV10": {"highest_filled": -6.88, "lowest_empty": -1.36}, "HSE06-D3(BJ)": {"highest_filled": -7.75, "lowest_empty": -1.25}}, "dipole_e_Å": 0.37}, {"state": "the leaving gas", "is": "a molecule of C₆H₁₅N", "lengths_Å": {"H114–N122": 1.02}, "stiff_vibrations_per_cm": [1301, 1331, 1338, 1487, 2902, 3006, 3442], "bonded_neighbours_Å": {"H114": "N122 1.02", "N122": "H114 1.02, C120 1.46, C123 1.47"}, "bader_charges_e": {"H114": 0.38, "N122": -1.12}, "homo_lumo_gap_eV": {"r²SCAN+rVV10": 5.0, "HSE06-D3(BJ)": 5.44}}]}, "structures": {"about": "Positions in Å of the reacting groups and the atoms that hold them, with the vacuum along +z. The slab is periodic in its plane, so two bonded atoms may be printed a cell apart. The minima and saddles are r²SCAN+rVV10's.", "the path's start": "H109 4.15 12.29 15.46; Mg112 2.08 13.01 14.43; O113 3.54 13.01 15.73; H114 4.12 13.72 16.19; Si115 5.24 13.91 18.51; H116 6.33 14.41 19.38; H117 5.47 12.47 18.23; H118 3.94 14.07 19.20; C119 3.91 16.57 15.68; C120 4.10 15.93 17.04; C121 4.42 16.98 18.11; N122 5.07 14.78 16.99; C123 6.29 14.95 16.14; C124 7.23 16.06 16.59; C125 7.06 13.64 16.06; H126 4.78 17.15 15.36; H127 3.69 15.82 14.91; H128 3.05 17.25 15.72; H129 3.15 15.47 17.33; H130 5.32 17.54 17.88; H131 4.54 16.53 19.10; H132 3.59 17.69 18.17; H133 5.93 15.19 15.13; H134 7.52 15.93 17.64; H135 6.78 17.05 16.48; H136 8.14 16.04 15.98; H137 6.43 12.80 15.75; H138 7.86 13.74 15.32; H139 7.54 13.39 17.01", "saddle 1": "H109 2.99 12.00 16.57; Mg112 1.95 12.99 14.53; O113 3.13 12.79 16.04; H114 4.31 13.52 16.49; Si115 5.15 13.60 18.64; H116 6.35 14.11 19.33; H117 5.17 12.13 18.57; H118 3.92 14.06 19.30; C119 4.21 16.01 15.41; C120 4.29 15.54 16.85; C121 4.79 16.63 17.79; N122 5.07 14.23 16.94; C123 6.35 14.11 16.12; C124 7.37 15.20 16.41; C125 6.97 12.74 16.33; H126 5.14 16.44 15.06; H127 3.90 15.21 14.73; H128 3.44 16.79 15.34; H129 3.29 15.24 17.17; H130 5.75 17.04 17.49; H131 4.85 16.29 18.83; H132 4.06 17.45 17.77; H133 6.02 14.19 15.08; H134 7.64 15.24 17.47; H135 7.03 16.19 16.09; H136 8.27 14.97 15.84; H137 6.24 11.93 16.19; H138 7.75 12.60 15.59; H139 7.43 12.65 17.32", "saddle 2": "H109 2.32 13.94 16.59; Mg112 2.18 12.98 14.47; O113 3.01 13.42 16.16; H114 4.44 14.53 15.88; Si115 4.78 13.65 17.88; H116 5.90 13.94 18.82; H117 5.00 12.29 17.37; H118 3.55 13.93 18.64; C119 4.22 17.19 15.75; C120 4.25 16.24 16.94; C121 4.65 16.90 18.24; N122 5.04 14.98 16.61; C123 6.43 15.14 16.02; C124 7.34 16.05 16.82; C125 7.07 13.77 15.84; H126 5.19 17.62 15.54; H127 3.86 16.68 14.85; H128 3.52 18.00 15.97; H129 3.23 15.85 17.07; H130 5.56 17.49 18.15; H131 4.78 16.19 19.06; H132 3.85 17.59 18.53; H133 6.27 15.59 15.03; H134 7.40 15.75 17.86; H135 7.03 17.10 16.77; H136 8.34 15.99 16.39; H137 6.41 13.05 15.36; H138 7.96 13.87 15.22; H139 7.39 13.36 16.81", "the path's end": "H109 2.11 13.95 16.52; Mg112 2.31 12.92 14.41; O113 2.88 13.45 16.21; H114 4.54 14.81 15.51; Si115 4.22 13.59 17.53; H116 5.31 13.92 18.53; H117 4.73 12.27 17.09; H118 3.10 13.75 18.51; C119 4.27 17.48 15.74; C120 3.90 16.33 16.66; C121 3.79 16.77 18.11; N122 4.80 15.12 16.45; C123 6.29 15.39 16.34; C124 6.90 16.10 17.53; C125 7.01 14.08 16.05; H126 5.20 17.97 16.03; H127 4.38 17.15 14.70; H128 3.47 18.23 15.76; H129 2.92 15.96 16.33; H130 4.69 17.26 18.47; H131 3.56 15.93 18.78; H132 2.96 17.48 18.18; H133 6.39 16.04 15.46; H134 6.69 15.58 18.46; H135 6.57 17.14 17.61; H136 7.99 16.12 17.39; H137 6.51 13.50 15.26; H138 8.02 14.30 15.70; H139 7.07 13.46 16.94"}, "notes_on_the_results": {"doubts": ["As the surface before the step was relaxed, O104–Mg112 and O113–H114 formed, so it may differ from its description.", "The search met a form of the surface 0.23 eV below the one that it began from, and energies count from the lower. A state that doesn't share that form may be too high by about as much.", "At the path's end what is to leave is still bonded to an overfull atom (Si115–N122). No sound way on from there was found, so a higher saddle may follow.", "The surface from which the energies count is still metastable. "]}, "run_times": ["search for the lowest product with the learned potential PET-MAD and D3(BJ), 3 runs (125 to 139 atoms): 583 to 857 s each on 16 vCPUs (AMD EPYC, Intel Xeon).", "first guesses at the step's saddles with the learned potential PET-MAD and D3(BJ), 3 runs (125 to 139 atoms): 562 to 652 s each on 16 vCPUs (AMD EPYC, Intel Xeon).", "relaxations with a learned potential, and not DFT, 4 runs (114 to 139 atoms): 34 to 51 s each on one shared H100.", "checks of the proposed structures with the learned potential PET-MAD and D3(BJ), 4 runs (125 to 139 atoms): 83 to 406 s each on 8 vCPUs (AMD EPYC, Intel Xeon).", "r²SCAN+rVV10 relaxation in VASP, with the learned potential PET-MAD choosing the steps (112 atoms): 765 s on 16 vCPUs (AMD EPYC).", "r²SCAN+rVV10 single point in VASP, after a rough start in RPBE, 28 runs (112 to 139 atoms): 220 to 919 s each on 32 vCPUs (AMD EPYC, Intel Xeon).", "r²SCAN+rVV10 relaxation of a molecule in VASP, with the learned potential PET-MAD choosing the steps, 6 runs (3 to 25 atoms): 92 to 1,974 s each on 8 vCPUs (AMD EPYC, Intel Xeon).", "r²SCAN+rVV10 single point of a molecule in VASP, after a rough start in RPBE, 5 runs (3 to 25 atoms): 86 to 354 s each on 8 vCPUs (AMD EPYC, Intel Xeon).", "r²SCAN+rVV10 relaxation in VASP, with the learned potential PET-MAD choosing the steps, 21 runs (114 to 139 atoms): 321 to 6,044 s each on 32 vCPUs (AMD EPYC, Intel Xeon).", "search for the step's paths with the learned potential PET-MAD and D3(BJ) (139 atoms): 5,737 s on 16 vCPUs (Intel Xeon).", "searches for saddles and their ends with a learned potential, and not DFT, 3 runs (139 atoms): 29 to 679 s each on one shared H100.", "turning groups about their bonds, with no energies: 3 s on 4 vCPUs (Intel Xeon).", "r²SCAN+rVV10 search for saddles and their ends in VASP, with the learned potential PET-MAD choosing the steps, 2 runs (139 atoms): 10,766 to 14,358 s each on 32 vCPUs (AMD EPYC).", "relaxations with the learned potential PET-MAD and D3(BJ), 2 runs (117 atoms): 138 to 164 s each on 16 vCPUs (AMD EPYC, Intel Xeon).", "rev-vdW-DF2 single point of a molecule in VASP, after a rough start in RPBE, 2 runs (22 to 25 atoms): 85 to 179 s each on 8 vCPUs (AMD EPYC).", "RPBE single point of a molecule in VASP, after a rough start in RPBE, 2 runs (22 to 25 atoms): 52 to 101 s each on 8 vCPUs (AMD EPYC).", "HSE06-D3(BJ) single point of a molecule in VASP, after a rough start in RPBE, 2 runs (22 to 25 atoms): 80 to 85 s each on 8 vCPUs (AMD EPYC).", "rev-vdW-DF2 single point in VASP, after a rough start in RPBE, 7 runs (114 to 139 atoms): 208 to 375 s each on 16 vCPUs (AMD EPYC, Intel Xeon).", "RPBE single point in VASP, after a rough start in RPBE, 7 runs (114 to 139 atoms): 158 to 242 s each on 16 vCPUs (AMD EPYC, Intel Xeon).", "HSE06-D3(BJ) single point in VASP, after a rough start in RPBE, 7 runs (114 to 139 atoms): 356 to 751 s each on 32 vCPUs (AMD EPYC).", "r²SCAN+rVV10 force constants by finite differences in VASP, 7 runs (114 to 139 atoms): 2,474 to 8,491 s each on 32 vCPUs (AMD EPYC, Intel Xeon).", "r²SCAN+rVV10 force constants by finite differences in VASP, 2 runs (22 to 25 atoms): 2,323 to 5,791 s each on 8 vCPUs (AMD EPYC)."]}